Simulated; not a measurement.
{"formula": "K2GeSe3", "space_group": "P-1", "property": "point defect", "of": {"defect": "Br on Se's site", "site": ["Se", "2i", 0.3708, 0.8132, 0.921]}, "method": {"name": "HSE06 supercell at one k-point, with the atoms held where r²SCAN+rVV10 left them after a search in PBEsol, and corrected for its size", "program": "VASP 6.6.1, with our DFT code for the band gap and the permittivities, and pydefect 0.10.1 for the correction", "known_error": "Twenty donors' levels were 0.13 eV from measured ones on average, but the eight deeper than 0.1 eV were 0.3 off and the worst 1.2."}, "notes": ["Only the nearest neighbours are listed, so longer bonds may be left out.", "The remaining notes are on the crystal's structure and ground state.", "The gap in r²SCAN+rVV10 is typically 20 to 30% too narrow, by our tests."], "caution": "Some of these results are doubtful; see the notes after them.", "values": {"host_band_gap_eV": 2.67, "stable_charges": [1, 0, -1], "transition_levels": [{"charges": "+1/0", "above_valence_band_eV": 1.64, "below_conduction_band_eV": 1.02}, {"charges": "0/-1", "above_valence_band_eV": 1.71, "below_conduction_band_eV": 0.96}]}, "structure": {"cell": {"a": 6.811, "b": 7.371, "c": 8.497, "alpha": 74.47, "beta": 72.64, "gamma": 66.77}, "sites": [["K", "2i", 0.1004, 0.2023, 0.1176], ["K", "2i", 0.3563, 0.5368, 0.3146], ["Ge", "2i", 0.3594, 0.0596, 0.6872], ["Se", "2i", 0.1564, 0.3874, 0.716], ["Se", "2i", 0.2761, 0.9552, 0.4705], ["Se", "2i", 0.3708, 0.8132, 0.921]], "relaxed_in": "r²SCAN+rVV10", "starting_structure": "a calculated one from the Materials Project"}, "ground_state": {"method": "r²SCAN+rVV10", "program": "our DFT code", "energy_above_hull_meV_per_atom": 0, "magnetic_order": "none"}, "notes_on_the_results": {"notes": ["Charges from +1 to −1 were calculated, in a supercell of 48 atoms whose images lie 11.6 Å apart. There, at one mean-value k-point, away from Γ, VASP relaxed twelve defect structures with PBEsol, and then, with r²SCAN+rVV10, the best at each charge that the defect held. A relaxation stops, often at its first step in the second functional, once it is predicted to gain under 4 meV more in the first or 8 meV in the second, and that gain is counted. One that runs out of steps may have up to 50 meV left. The size correction (after Kumagai and Oba) uses a static permittivity of 6.7 to 8.1 by axis. Of three sites it is on the one that is lowest at a charge of +1, by 0.01 and 0.53 eV in PBEsol. Its other charges were started only there, and on another site its levels may differ.", "VASP then ran HSE06 on three of the defect's structures and on the perfect cell, with the atoms held. Those are the states that were stable in r²SCAN or might become so, and the hybrid hasn't tested any other charge. The valence-band top is the perfect cell's highest level, moved by r²SCAN's step from its k-point to the true top, and the gap of 2.7 eV is HSE06's by our DFT code.", "As the Fermi level rises through the gap, the defect's charge goes from +1 to 0, then −1. (+1/0) lies 1.64 eV above the valence-band top and 1.02 eV below the conduction-band bottom. (0/−1) lies 1.71 eV above the valence-band top and 0.96 eV below the conduction-band bottom.", "Counting from the valence-band top, the study from r²SCAN+rVV10's energies, in the same gap, has (+1/0) at 1.45 eV; (0/−1) at 1.64 eV.", "At a charge of +1, it has 1 Ge at 2.47 Å and 3 K at 3.39 to 3.46 Å, where Se had 1 Ge at 2.30 Å and 3 K at 3.30 to 3.37 Å. At a charge of 0, with one unpaired electron and 83% of the atoms' spin on one Ge, two Se and one Br, it has 1 Ge at 2.84 Å and 5 K at 3.23 to 3.46 Å, where Se had 1 Ge at 2.30 Å and 5 K at 3.30 to 3.48 Å, and lies 0.3 Å off the site. At a charge of −1, it has 5 K at 3.09 to 3.57 Å and 1 Ge at 3.11 Å, where Se had 1 Ge at 2.30 Å and 4 K at 3.30 to 3.48 Å, and lies 0.7 Å off the site.", "The charge 0 is stable by only 0.04 eV, which is within this method's error, so it may not be stable at all. HSE06 often makes so wide a gap too narrow, by a few tenths of an eV or, in the widest, by over 2 eV, so levels may lie further from one edge or both than is given, and one just inside the true gap may be missed."]}, "run_times": {"this_property": ["Our DFT code, r²SCAN single point, 2 runs (12 atoms): 11 s (36 k-points) and 33 s (120 k-points) on 4 vCPUs (Intel Xeon 6975P-C).", "Our DFT code, r²SCAN single point with band energies, 2 runs (12 atoms): 13 s (60 k-points, bands at 4 k-points) and 25 s (36 k-points, bands at 106 k-points) on 4 vCPUs.", "Our DFT code, r²SCAN single point with band energies, 2 runs (12 atoms, 36 k-points): 9 s (bands at 45 k-points) and 24 s (bands at 53 k-points) on 16 vCPUs (AMD EPYC).", "Our DFT code, HSE06 single point with band energies (12 atoms, 36 k-points, bands at 3 k-points): 1.9 min on 32 vCPUs (AMD EPYC).", "Our DFT code, r²SCAN DFPT Γ-point phonons, permittivity and Born charges with their ground state (12 atoms, 48 k-points, further k-points of its own for the field's response): 46 s on 16 vCPUs (AMD EPYC).", "pydefect, finite-size charge corrections, 13 runs: 2 to 3 s each on 4 vCPUs (AMD EPYC), summing to 28 s.", "Its runs, timed or not, include those on the perfect crystal, and the semilocal search for the defect's structures."]}}